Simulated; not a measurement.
{"series": "one dangling bond's passivants (at H100, a dangling bond on In, backed by two As and one O) in a stack of HfO₂ on In-terminated InAs(001), by the passivant", "what_changes": "the passivant", "about": "These values are gathered from the members' own records, and the series may have further members that aren't given here. A pair of members is compared in the methods that have both. The methods disagree on it if two put it in opposite orders, each by more than any stated margin, and it's otherwise too close to tell if one is within that margin. Signs are counted likewise. A percentage is null where the mean size is within the margin. Agreement between methods doesn't show that they're right.", "quantities": [{"quantity": "the binding energy against the free atoms or radicals, in eV, with the Fermi level at mid-gap in InAs", "methods_and_checks": ["Plane-wave PAW DFT, with waves that fade out about a cutoff of 510 eV and end at 561, the one k-point (¼, ¼, ¼) and 0.01 eV of Gaussian smearing. The meta-GGA r²SCAN and the screened hybrid HSE06 each relaxed all the atoms, at a fixed lattice. The learned potential PET-MAD proposed the forms. Each defect is in its lowest held charge, and a group such as OH is whole unless a note says otherwise. A layer's band edges are calculated apart, in the same functional on a k-mesh, and lined up by the potential at its inner atoms. They are the bulk material's, and lack a thin layer's confinement, though a monolayer's are those of the lone sheet. A crystal's have r²SCAN's shift from spin–orbit coupling, which nothing else has, and a glass's lie in the tails of its bands. Against 10 measured activation energies of H₂'s reaction with dangling bonds and of the H's loss, with zero-point terms, HSE06 was 0.35 eV off on average (16% of their size). That missed our marks, but beat predicting no change between like cases. The others' mean misses were: HISS 0.36 eV (17%), r²SCAN 0.39 eV (18%). At the Si and Ge of a channel, its barriers counted from H₂ in the gas were on average 0.33 eV too low (21%), and its energies to free an H atom 0.48 eV too high (18%). Some of the measured barriers count from H₂ dissolved in the oxide, which could move that first error by 0.1 eV (6%) either way. Those are all in Si, SiGe, SiC or SiO₂, and no other material's, passivant's or step's energy was checked. r²SCAN's anharmonic X–H stretches were on average 2.6% from 12 measured ones, some of them on free surfaces. That failed our check, as it did no better between like cases than predicting no change. Against 10 measured levels of dangling bonds at Si and SiC under SiO₂, HSE06 was 0.58 eV off on average (28% of the gap). That failed our check, as it did no better between like cases than predicting no change. On Si its +1/0 levels were on average 0.31 eV too low (28%), and its 0/−1 levels 0.13 eV too high (12%). On SiC those of a C adatom over a second-layer C, which may not be the measured centre, were 2.01 eV too high (62%). Against 46 measured levels of main-group defects in bulk crystals, placed in the middle of such stacks' channels, HSE06 gave a value for 43, and was 0.13 eV off on average (7% of the gap). That missed our marks, but beat predicting no change between like cases. Against 24 measured levels of transition metals placed likewise, HSE06 was 0.18 eV off on average (13% of the gap). That passed our check. Against 9 measured levels in insulators, which are less surely assigned, HSE06 gave a value for 7, and was 0.54 eV off on average (8% of the insulator's calculated gap), mostly too low. That missed our marks, but beat predicting no change between like cases. Against 36 measured valence offsets at insulators, HSE06 was 0.73 eV off on average (36% of their size), mostly too low. That missed our marks, but beat predicting no change between like cases. HSE06's isotropic hyperfine couplings were a median of 22% from 9 measured ones. That missed our marks, but beat predicting no change between like cases."], "members": [{"member": "Cl", "note": "At mid-gap HSE06 has the charge +1 when bare, and 0 with the passivant. The stack was built round an H atom at this site, so a larger passivant may have less room than one that was there as the insulator grew. In HSE06 the passivant isn't only a cap, as it also bonds to other atoms: in charge 0, Hf130. Such a charge's energies aren't those of one bond.", "HSE06": 2.43, "HISS": 2.52, "r²SCAN": 2.84}, {"member": "F", "note": "At mid-gap HSE06 has the charge +1 when bare, and 0 with the passivant. The stack was built round an H atom at this site, so a larger passivant may have less room than one that was there as the insulator grew. In HSE06 the passivant isn't only a cap, as it also bonds to other atoms: in charge 0, Hf130. Such a charge's energies aren't those of one bond.", "HSE06": 4.03, "HISS": 4.17, "r²SCAN": 4.49}, {"member": "H", "note": "At mid-gap HSE06 has the charge +1 when bare, and 0 with the passivant.", "HSE06": 1.7, "HISS": 1.78, "r²SCAN": 1.91}, {"member": "OH", "note": "At mid-gap HSE06 has the charge +1 when bare, and 0 with the passivant. The stack was built round an H atom at this site, so a larger passivant may have less room than one that was there as the insulator grew. In HSE06 the passivant isn't only a cap, as it also bonds to other atoms: in charge 0, Hf130. Such a charge's energies aren't those of one bond. With the passivant: In r²SCAN charge 0 lies 0.24 eV lower, by its relaxation alone, once the defect has moved to a site nearby, which isn't counted here.", "HSE06": 2.91, "HISS": 3.04, "r²SCAN": 3.29}], "agreement": {"margin": 0.05, "all methods": {"on_each_member's_sign": {"agree": 4, "disagree": 0}, "on_each_pair's_order": {"agree": 6, "disagree": 0}}, "HISS against HSE06": {"on_each_member's_sign": {"agree": 4, "disagree": 0}, "on_each_pair's_order": {"agree": 6, "disagree": 0}, "mean_difference": 0.11, "mean_absolute_difference_as_percent_of_the_mean_size": 4.0, "mean_absolute_difference_in_changes_between_members_as_percent_of_their_mean_size": 2.9}, "r²SCAN against HSE06": {"on_each_member's_sign": {"agree": 4, "disagree": 0}, "on_each_pair's_order": {"agree": 6, "disagree": 0}, "mean_difference": 0.365, "mean_absolute_difference_as_percent_of_the_mean_size": 13.2, "mean_absolute_difference_in_changes_between_members_as_percent_of_their_mean_size": 10.4}}}, {"quantity": "the energy that passivation takes up, in eV, with atoms exchanged with their elements and the Fermi level at mid-gap in InAs", "methods_and_checks": ["Plane-wave PAW DFT, with waves that fade out about a cutoff of 510 eV and end at 561, the one k-point (¼, ¼, ¼) and 0.01 eV of Gaussian smearing. The meta-GGA r²SCAN and the screened hybrid HSE06 each relaxed all the atoms, at a fixed lattice. The learned potential PET-MAD proposed the forms. Each defect is in its lowest held charge, and a group such as OH is whole unless a note says otherwise. A layer's band edges are calculated apart, in the same functional on a k-mesh, and lined up by the potential at its inner atoms. They are the bulk material's, and lack a thin layer's confinement, though a monolayer's are those of the lone sheet. A crystal's have r²SCAN's shift from spin–orbit coupling, which nothing else has, and a glass's lie in the tails of its bands. Against 10 measured activation energies of H₂'s reaction with dangling bonds and of the H's loss, with zero-point terms, HSE06 was 0.35 eV off on average (16% of their size). That missed our marks, but beat predicting no change between like cases. The others' mean misses were: HISS 0.36 eV (17%), r²SCAN 0.39 eV (18%). At the Si and Ge of a channel, its barriers counted from H₂ in the gas were on average 0.33 eV too low (21%), and its energies to free an H atom 0.48 eV too high (18%). Some of the measured barriers count from H₂ dissolved in the oxide, which could move that first error by 0.1 eV (6%) either way. Those are all in Si, SiGe, SiC or SiO₂, and no other material's, passivant's or step's energy was checked. r²SCAN's anharmonic X–H stretches were on average 2.6% from 12 measured ones, some of them on free surfaces. That failed our check, as it did no better between like cases than predicting no change. Against 10 measured levels of dangling bonds at Si and SiC under SiO₂, HSE06 was 0.58 eV off on average (28% of the gap). That failed our check, as it did no better between like cases than predicting no change. On Si its +1/0 levels were on average 0.31 eV too low (28%), and its 0/−1 levels 0.13 eV too high (12%). On SiC those of a C adatom over a second-layer C, which may not be the measured centre, were 2.01 eV too high (62%). Against 46 measured levels of main-group defects in bulk crystals, placed in the middle of such stacks' channels, HSE06 gave a value for 43, and was 0.13 eV off on average (7% of the gap). That missed our marks, but beat predicting no change between like cases. Against 24 measured levels of transition metals placed likewise, HSE06 was 0.18 eV off on average (13% of the gap). That passed our check. Against 9 measured levels in insulators, which are less surely assigned, HSE06 gave a value for 7, and was 0.54 eV off on average (8% of the insulator's calculated gap), mostly too low. That missed our marks, but beat predicting no change between like cases. Against 36 measured valence offsets at insulators, HSE06 was 0.73 eV off on average (36% of their size), mostly too low. That missed our marks, but beat predicting no change between like cases. HSE06's isotropic hyperfine couplings were a median of 22% from 9 measured ones. That missed our marks, but beat predicting no change between like cases."], "members": [{"member": "Cl", "note": "At mid-gap HSE06 has the charge +1 when bare, and 0 with the passivant. The stack was built round an H atom at this site, so a larger passivant may have less room than one that was there as the insulator grew. In HSE06 the passivant isn't only a cap, as it also bonds to other atoms: in charge 0, Hf130. Such a charge's energies aren't those of one bond.", "HSE06": -1.12, "HISS": -1.31, "r²SCAN": -1.54}, {"member": "F", "note": "At mid-gap HSE06 has the charge +1 when bare, and 0 with the passivant. The stack was built round an H atom at this site, so a larger passivant may have less room than one that was there as the insulator grew. In HSE06 the passivant isn't only a cap, as it also bonds to other atoms: in charge 0, Hf130. Such a charge's energies aren't those of one bond.", "HSE06": -3.25, "HISS": -3.52, "r²SCAN": -3.63}, {"member": "H", "note": "At mid-gap HSE06 has the charge +1 when bare, and 0 with the passivant.", "HSE06": 0.57, "HISS": 0.48, "r²SCAN": 0.43}, {"member": "OH", "note": "At mid-gap HSE06 has the charge +1 when bare, and 0 with the passivant. The stack was built round an H atom at this site, so a larger passivant may have less room than one that was there as the insulator grew. In HSE06 the passivant isn't only a cap, as it also bonds to other atoms: in charge 0, Hf130. Such a charge's energies aren't those of one bond. With the passivant: In r²SCAN charge 0 lies 0.24 eV lower, by its relaxation alone, once the defect has moved to a site nearby, which isn't counted here.", "HSE06": -2.52, "HISS": -2.81, "r²SCAN": -2.84}, {"member": "Si in place of the In", "note": "At mid-gap HSE06 has the charge +1 when bare, and +1 with the passivant. With the passivant: In HSE06's charge +1 and 0 every held start rebonded, so that the defect left the site at which it was made, or spread into the glass. A level to a charge that stayed includes that rearrangement, which needn't be undone when the carrier returns. With the passivant: In r²SCAN charge +2 lies 1.83 eV lower, by its relaxation alone, once the defect has moved to a site nearby, which isn't counted here.", "HSE06": 0.02, "HISS": 0.14, "r²SCAN": 0.14}], "agreement": {"margin": 0.05, "all methods": {"on_each_member's_sign": {"agree": 4, "disagree": 0, "too_close_to_tell": 1}, "on_each_pair's_order": {"agree": 10, "disagree": 0}}, "HISS against HSE06": {"on_each_member's_sign": {"agree": 4, "disagree": 0, "too_close_to_tell": 1}, "on_each_pair's_order": {"agree": 10, "disagree": 0}, "mean_difference": -0.144, "mean_absolute_difference_as_percent_of_the_mean_size": 12.8, "mean_absolute_difference_in_changes_between_members_as_percent_of_their_mean_size": 9.8}, "r²SCAN against HSE06": {"on_each_member's_sign": {"agree": 4, "disagree": 0, "too_close_to_tell": 1}, "on_each_pair's_order": {"agree": 10, "disagree": 0}, "mean_difference": -0.228, "mean_absolute_difference_as_percent_of_the_mean_size": 18.4, "mean_absolute_difference_in_changes_between_members_as_percent_of_their_mean_size": 13.0}}}]}